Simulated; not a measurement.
{"formula": "Ca3Cu3(AsO4)4", "space_group": "P2_1/c", "property": "refractive index and optical absorption", "method": {"name": "r²SCAN by independent particles, moved to HSE06's gap, without excitons, local fields, phonons or spin–orbit coupling", "program": "dft", "known_error": "We have no test on magnets, and in our tests on 54 other crystals with direct gaps over 1.2 eV, it missed the refractive index measured below the gap by 3% on average."}, "notes": ["The onsets share the error of HSE06's gap. In our tests on nine magnetic oxides of copper, HSE06's gap was always wider than the measured one, by 1.4 eV on average.", "Coordinates of k are in the reciprocal axes of the conventional cell.", "The remaining notes are on the crystal's structure and ground state.", "r²SCAN can choose the wrong magnetic order, or give one to a crystal that really has none."], "caution": "Some of these results are doubtful; see the notes after them.", "structure": {"cell": {"a": 9.106, "b": 5.042, "c": 16.767, "beta": 116.9}, "sites": [["Ca", "2a", 0, 0, 0], ["Ca", "4e", 0.3055, 0.0342, 0.2679], ["Cu", "2d", 0.5, 0, 0.5], ["Cu", "4e", 0.2081, 0.528, 0.3809], ["As", "4e", 0.0398, 0.514, 0.1595], ["As", "4e", 0.4357, 0.5105, 0.5939], ["O", "4e", 0.0353, 0.6535, 0.6438], ["O", "4e", 0.106, 0.1518, 0.5965], ["O", "4e", 0.1452, 0.5884, 0.8501], ["O", "4e", 0.1911, 0.0453, 0.766], ["O", "4e", 0.2529, 0.5685, 0.5043], ["O", "4e", 0.4192, 0.1974, 0.9216], ["O", "4e", 0.4384, 0.6188, 0.6878], ["O", "4e", 0.4994, 0.1906, 0.6009]], "relaxed_in": "r²SCAN", "starting_structure": "a measured one from the Crystallography Open Database"}, "values": {"refractive_index_at_long_wavelengths": 1.76, "electronic_permittivity": 3.08, "refractive_index_at_589_nm": 1.78, "refractive_index_at_589_nm_by_polarisation": {"at 11° from a": 1.74, "along b": 1.8, "at 16° from c": 1.82}, "birefringence_at_long_wavelengths": 0.071, "birefringence_at_589_nm": 0.081, "abbe_number": 35, "onset_of_direct_absorption_at_1_per_μm_eV": 4.09, "onset_above_band_gap_eV": 0.08, "onset_of_direct_absorption_at_10_per_μm_eV": 4.13, "direct_absorption_at_589_nm_per_μm": 0, "efficiency_of_an_ideal_solar_cell_0.5_μm_thick_by_direct_absorption_percent": 0.0}, "ground_state": {"method": "r²SCAN", "program": "dft", "energy_above_hull_meV_per_atom": 7, "magnetic_order": "ferrimagnetic", "kind_of_order_is_decided_in_this_method": false}, "notes_on_the_results": {"notes": ["Every transition is moved up by 2.44 eV, which makes the least direct gap 4.09 eV, as in HSE06. The band gap in HSE06 is 4.02 eV, and without a phonon or the flip of a spin nothing is absorbed between the two.", "The transition across r²SCAN's least direct gap, at the zone-boundary point k = (0.5, 0, 0), is weak: its Kane energy 2|p|²/m is 0.10 eV, as a mean over polarisations. Several states lie at each end, and the Kane energy is summed over those at one end. No transition at that point up to 3.0 eV higher has a mean Kane energy of 1 eV. But absorption is strong just above that gap, so the transition across the least direct gap doesn't describe the edge.", "The polarisations' onsets lie close together: their spread, from where one reaches 1 per μm to where all do, is 0.05 eV.", "Up to 11 eV, the mean ε₂, smoothed, has peaks of 0.87 at 4.2 eV, 1.1 at 5.6 eV and 1.0 at 6.8 eV.", "The shift exceeds the gap that it corrects, so the strength of the absorption near the edge is uncertain. Where that absorption is strong, the index is uncertain too, even at long wavelengths. In a magnet one shift for all transitions is crude, and those within an ion's own shell, which colour many such crystals, are missing.", "The remaining notes are on the crystal's structure and ground state.", "The magnetic order is undecided, since the lowest states are too close to rank with confidence.", "Without a U, the gap in r²SCAN of a compound with moments on an open d shell can be several times too narrow."]}, "run_times": {"this_property": ["HSE06 single point with band energies (52 atoms, 12 k-points, bands at 7 k-points, spin-polarised): 2.1 min on 32 vCPUs (AMD EPYC).", "r²SCAN single point with independent-particle optics, 2 runs (52 atoms, 60 k-points, spin-polarised): 2.9 min (1 k-point for the optics, 102 empty bands) and 27 min (179 empty bands) on 16 vCPUs (AMD EPYC).", "Together these used 9.2 vCPU-hours."]}}